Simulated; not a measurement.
{"material": "amorphous SiO₂/largely crystalline HfO₂ with an oxide layer of 75% Be and 25% Ge", "family": "dipole layers between amorphous silica and largely crystalline hafnia", "design": {"dopant": "Be", "codopant": "Ge", "share": 25}, "added_cations_1e14_per_cm2": {"Be": 5.44, "Ge": 1.81}, "method": "Learned potentials made this structure. NEP89 quenched the two films, and PET-MAD relaxed them, and then, with every mass set to 25 u, melted the middle of the stack at 5000 K, held it at 3200 K for 4.5 ps, cooled it to 1400 K in 9 ps and then to 100 K, and relaxed it. r²SCAN at 500 eV (PAW, Γ point, dipole correction) then relaxed it for up to 12 steps, towards 0.12 eV/Å. Atoms tagged 0 stayed where the potentials put them, and those tagged 2 moved as one body. The undoped stacks' and crystalline oxides' values were calculated beforehand in the DFT code, with the same PAW files. A threshold shift is the vacuum step of a blank, which is the same stack with a layer of HfO₂, less this stack's.", "check_against_measurements": "This method missed its check: for six elements, differences between mean shifts were 0.32 V off, where 0.25 was allowed and predicting no change gives 0.44. That supports a large change's direction, and not its size. The other quantities are unchecked. No measured shift was compared for Be. No measured shift was compared for Ge.", "limits": "There is no silicon channel, gate metal or fixed charge, and the layer was put at the interface by hand. The potentials have no explicit long-range electrostatics. PET-MAD's energies favour large dipoles more than r²SCAN's do, so it probably exaggerates differences between layers. The slab's free faces can set its gap. The melt's height is fixed by an assumed volume for each oxide, which the added thickness mostly repeats.", "note": "This is one small glass. Its step scatters from glass to glass by 0.6 to 1.2 V, depending on the layer, so only the mean of many is a prediction. A state's shares are as the DFT code divides it among the atoms, and another division would give other shares.", "zero_of_the_shifts": "The blank only adds HfO₂ to HfO₂, which should shift nothing, yet its vacuum step lies 0.26 ± 0.05 V from that of the stack with no layer, for an unknown cause. So the zero of these shifts is unsure by about that much, and those from the blank were mostly more negative than the measured ones.", "threshold_shift_of_all_cells_V": {"mean": 0.095, "standard_error": 0.079, "cells": 124, "mean_from_the_stack_with_no_layer": 0.355}, "r2SCAN": {"vacuum_step_hafnia_less_silica_eV": -0.164, "slab_gap_eV": 4.168, "highest_filled_state_shares": {"Si": 0.0, "O": 0.95, "Hf": 0.05, "Be": 0.0, "Ge": 0.0}, "lowest_empty_state_shares": {"Si": 0.32, "O": 0.66, "Hf": 0.01, "Be": 0.01, "Ge": 0.0}, "threshold_shift_V": -1.364, "largest_force_left_eV_per_angstrom": 0.102, "dopants": {"Be": {"effective_coordination_number": 3.1, "oxygen_bond_angstrom": 1.563, "share_of_its_oxygens_on_Si": 0.5, "share_of_its_oxygens_on_Hf": 0.62}, "Ge": {"effective_coordination_number": 4.43, "oxygen_bond_angstrom": 1.789, "share_of_its_oxygens_on_Si": 0.11, "share_of_its_oxygens_on_Hf": 0.89}}, "Si_O_Si_bridges": 40, "oxygens_on_one_Si": 15, "O_O_bonds": 0}, "structure_from_the_learned_potentials": {"cell_angstrom": [10.5, 10.5, 28.0], "elements": "Si O O O O O O O O O Si O Si O O Si Si Si O O O O Si O O O O O Si O O Si O O O Si Si O O O O O O O O Si O Si O O Si Si Si O Si Si Si Si O O Si O O Si O O O Si O O Si O O O Hf Hf Hf O O Hf Hf O O O O Hf O O O Hf O O Hf O O O Hf O O Hf Hf Hf O Hf O O O O Hf O Hf O O O Hf Hf O O O O Hf O Hf O Hf O O O O Hf O O O O O O O Hf O O O O Hf Hf Be O Ge O Be O Be O O Ge O Be O Be O O Be O", "tags": "101111111000101100001001001001001111110001001000101111111000110011000111211211111111222211121212121221211221222221112122212122121222112111211222111111111111111111", "positions_angstrom": [[9.111, 5.408, 10.486], [1.604, 3.578, 8.589], [8.967, 1.482, 9.856], [1.848, 1.735, 13.864], [10.11, 7.282, 14.072], [8.471, 9.531, 9.56], [0.929, 3.762, 12.267], [3.645, 3.978, 12.437], [5.338, 9.538, 10.512], [5.848, 6.997, 8.952], [1.526, 3.075, 7.056], [8.261, 9.441, 5.325], [1.15, 5.312, 11.812], [1.726, 1.472, 6.991], [9.986, 4.924, 9.184], [1.067, 5.082, 8.962], [8.939, 3.014, 5.971], [4.393, 4.19, 6.998], [9.164, 0.213, 7.448], [5.529, 4.785, 5.94], [2.664, 9.845, 10.305], [5.599, 0.946, 6.153], [9.341, 0.075, 5.83], [8.85, 6.425, 16.128], [7.541, 5.536, 7.509], [2.897, 3.779, 6.392], [1.642, 1.239, 11.468], [0.413, 10.182, 5.568], [8.28, 0.438, 8.768], [2.276, 6.13, 12.64], [4.138, 5.215, 8.231], [7.196, 8.347, 5.957], [4.915, 6.15, 13.382], [5.1, 1.061, 12.136], [0.512, 8.098, 9.776], [9.098, 0.758, 11.313], [1.583, 7.964, 8.624], [10.19, 5.99, 11.599], [1.435, 9.415, 7.808], [3.192, 10.084, 5.92], [8.231, 4.339, 5.268], [8.033, 2.25, 14.554], [5.116, 2.912, 7.694], [6.744, 0.899, 8.483], [8.245, 6.641, 9.815], [7.1, 5.345, 5.95], [7.702, 2.66, 6.995], [7.386, 6.855, 8.453], [3.383, 7.838, 9.061], [7.171, 6.848, 5.269], [0.941, 2.196, 12.571], [4.417, 6.384, 9.31], [1.53, 10.108, 11.486], [8.34, 4.231, 11.227], [4.045, 9.439, 9.566], [9.091, 6.112, 14.564], [6.02, 10.28, 11.841], [1.708, 10.411, 6.552], [7.702, 8.119, 7.486], [9.097, 1.572, 5.179], [6.167, 8.994, 14.572], [5.849, 9.158, 12.983], [4.488, 10.1, 8.149], [6.295, 1.896, 7.292], [1.439, 6.433, 8.017], [1.702, 9.171, 12.76], [5.653, 8.899, 5.975], [4.717, 10.113, 6.54], [10.487, 3.394, 6.482], [10.304, 10.052, 11.179], [3.854, 5.585, 12.379], [4.308, 6.045, 10.847], [4.679, 6.098, 22.821], [0.931, 6.376, 19.172], [1.277, 8.172, 14.566], [6.118, 9.601, 21.294], [8.238, 3.753, 13.227], [7.616, 0.265, 11.804], [0.909, 7.696, 16.921], [7.598, 0.752, 18.659], [2.061, 7.893, 18.546], [5.001, 1.802, 15.183], [4.089, 1.955, 18.372], [6.113, 6.014, 19.181], [2.237, 6.1, 22.769], [0.867, 2.6, 21.289], [9.929, 9.6, 22.82], [5.003, 0.851, 21.003], [3.526, 6.381, 17.79], [5.156, 2.821, 16.966], [5.01, 9.701, 15.531], [10.252, 7.85, 21.006], [4.719, 2.582, 13.32], [5.004, 7.849, 21.007], [1.831, 5.347, 10.335], [10.253, 4.351, 21.005], [8.764, 0.876, 15.63], [2.237, 2.601, 22.762], [2.549, 6.722, 15.18], [8.783, 4.349, 22.398], [6.12, 2.6, 21.299], [7.528, 4.49, 18.671], [9.929, 6.1, 22.82], [7.448, 7.923, 18.708], [3.6, 9.492, 17.791], [5.003, 4.349, 21.006], [2.279, 0.848, 20.807], [3.802, 4.08, 16.058], [0.868, 6.101, 21.294], [2.237, 9.604, 22.767], [3.531, 4.348, 22.395], [7.488, 2.603, 22.776], [7.531, 4.346, 20.814], [6.596, 1.099, 16.937], [0.294, 2.839, 17.332], [10.224, 6.069, 17.525], [7.531, 0.855, 20.814], [9.17, 1.488, 17.597], [7.53, 7.85, 20.813], [4.678, 9.599, 22.818], [3.531, 0.848, 22.392], [6.733, 2.627, 19.126], [6.117, 6.099, 21.296], [9.709, 4.628, 14.33], [3.532, 7.848, 22.396], [7.488, 9.603, 22.767], [6.107, 9.727, 19.174], [2.281, 4.352, 20.808], [1.312, 9.647, 19.153], [8.782, 7.849, 22.397], [9.931, 2.599, 22.818], [10.252, 0.849, 21.002], [8.468, 9.464, 18.156], [6.277, 3.586, 13.139], [4.678, 2.597, 22.821], [1.238, 4.728, 16.852], [6.367, 4.367, 17.109], [2.495, 0.873, 18.721], [7.488, 6.101, 22.769], [10.463, 2.087, 15.485], [8.653, 6.355, 18.786], [2.28, 7.85, 20.812], [0.868, 9.6, 21.293], [8.783, 0.85, 22.397], [5.083, 6.507, 18.078], [10.397, 10.103, 14.999], [2.823, 5.466, 16.364], [1.097, 2.339, 19.1], [5.926, 0.555, 15.614], [7.249, 10.169, 14.914], [3.639, 9.625, 16.187], [5.722, 7.843, 17.634], [1.833, 1.33, 16.856], [1.262, 0.75, 15.258], [2.386, 9.788, 15.348], [5.086, 9.14, 18.133], [9.785, 1.795, 12.43], [6.28, 6.391, 13.967], [9.383, 4.146, 17.884], [7.708, 5.79, 13.686], [9.796, 8.983, 10.064], [6.47, 7.522, 14.957]]}, "structure_after_r2SCAN": {"cell_angstrom": [10.5, 10.5, 28.0], "elements": "Si O O O O O O O O O Si O Si O O Si Si Si O O O O Si O O O O O Si O O Si O O O Si Si O O O O O O O O Si O Si O O Si Si Si O Si Si Si Si O O Si O O Si O O O Si O O Si O O O Hf Hf Hf O O Hf Hf O O O O Hf O O O Hf O O Hf O O O Hf O O Hf Hf Hf O Hf O O O O Hf O Hf O O O Hf Hf O O O O Hf O Hf O Hf O O O O Hf O O O O O O O Hf O O O O Hf Hf Be O Ge O Be O Be O O Ge O Be O Be O O Be O", "tags": "101111111000101100001001001001001111110001001000101111111000110011000111211211111111222211121212121221211221222221112122212122121222112111211222111111111111111111", "positions_angstrom": [[9.19, 5.569, 10.47], [1.604, 3.578, 8.589], [8.951, 1.56, 9.784], [1.68, 2.17, 13.862], [9.953, 7.99, 13.916], [8.504, 9.561, 9.578], [0.839, 4.038, 12.177], [3.567, 4.277, 12.55], [5.328, 9.67, 10.556], [5.848, 6.997, 8.952], [1.526, 3.075, 7.056], [8.261, 9.441, 5.325], [1.178, 5.57, 11.766], [1.726, 1.472, 6.991], [10.035, 5.003, 9.184], [1.116, 5.118, 8.944], [8.939, 3.014, 5.971], [4.393, 4.19, 6.998], [9.164, 0.213, 7.448], [5.529, 4.785, 5.94], [2.67, 9.994, 10.324], [5.599, 0.946, 6.153], [9.341, 0.075, 5.83], [8.888, 7.064, 16.026], [7.541, 5.536, 7.509], [2.897, 3.779, 6.392], [1.687, 1.539, 11.428], [0.413, 10.182, 5.568], [8.28, 0.438, 8.768], [2.274, 6.425, 12.57], [4.138, 5.215, 8.231], [7.196, 8.347, 5.957], [4.84, 6.551, 13.432], [5.213, 1.427, 11.932], [0.52, 8.155, 9.767], [9.118, 0.925, 11.276], [1.595, 7.986, 8.636], [10.243, 6.278, 11.506], [1.435, 9.415, 7.808], [3.192, 10.084, 5.92], [8.231, 4.339, 5.268], [7.914, 2.798, 14.542], [5.116, 2.912, 7.694], [6.744, 0.899, 8.483], [8.261, 6.72, 9.788], [7.1, 5.345, 5.95], [7.702, 2.66, 6.995], [7.386, 6.855, 8.453], [3.38, 7.894, 9.111], [7.171, 6.848, 5.269], [0.887, 2.48, 12.491], [4.412, 6.407, 9.317], [1.56, 10.414, 11.487], [8.442, 4.429, 11.28], [4.043, 9.523, 9.605], [9.056, 6.75, 14.459], [6.025, 10.551, 11.804], [1.708, 10.411, 6.552], [7.702, 8.119, 7.486], [9.097, 1.572, 5.179], [5.998, 9.594, 14.693], [5.746, 9.623, 13.084], [4.488, 10.1, 8.149], [6.295, 1.896, 7.292], [1.472, 6.468, 7.986], [1.695, 9.647, 12.865], [5.653, 8.899, 5.975], [4.717, 10.113, 6.54], [10.487, 3.394, 6.482], [10.375, 10.253, 11.097], [3.842, 5.878, 12.43], [4.362, 6.135, 10.868], [4.525, 7.086, 22.85], [0.768, 7.337, 19.216], [1.03, 8.91, 14.694], [5.964, 10.589, 21.323], [8.166, 4.32, 13.28], [7.655, 0.387, 11.765], [0.736, 8.559, 16.941], [7.39, 1.736, 18.703], [1.87, 8.853, 18.573], [4.92, 2.525, 15.117], [3.987, 2.812, 18.32], [5.925, 6.949, 19.163], [2.083, 7.088, 22.799], [0.713, 3.588, 21.318], [9.776, 10.588, 22.85], [4.849, 1.839, 21.032], [3.344, 7.346, 17.778], [5.026, 3.653, 16.88], [4.827, 10.42, 15.546], [10.098, 8.838, 21.035], [4.828, 2.944, 13.156], [4.85, 8.837, 21.037], [1.893, 5.463, 10.291], [10.099, 5.339, 21.034], [8.602, 1.495, 15.782], [2.083, 3.588, 22.791], [2.307, 7.445, 15.157], [8.63, 5.337, 22.427], [5.967, 3.588, 21.328], [7.343, 5.433, 18.656], [9.776, 7.088, 22.85], [7.271, 8.909, 18.722], [3.441, 10.423, 17.862], [4.849, 5.337, 21.036], [2.125, 1.836, 20.836], [3.67, 4.952, 16.181], [0.714, 7.089, 21.324], [2.083, 10.592, 22.797], [3.377, 5.336, 22.424], [7.334, 3.591, 22.806], [7.377, 5.334, 20.843], [6.432, 1.895, 16.942], [0.097, 3.683, 17.347], [10.08, 6.917, 17.581], [7.377, 1.843, 20.843], [8.981, 2.395, 17.668], [7.376, 8.838, 20.842], [4.524, 10.587, 22.847], [3.377, 1.836, 22.422], [6.549, 3.576, 19.15], [5.964, 7.087, 21.326], [9.709, 5.289, 14.194], [3.378, 8.836, 22.425], [7.334, 10.591, 22.797], [5.955, 10.705, 19.226], [2.127, 5.34, 20.838], [1.128, 10.607, 19.174], [8.628, 8.837, 22.426], [9.778, 3.586, 22.847], [10.098, 1.837, 21.032], [8.216, 10.423, 17.966], [6.24, 4.122, 12.907], [4.525, 3.585, 22.85], [1.08, 5.563, 16.921], [6.332, 5.132, 17.025], [2.356, 1.82, 18.757], [7.334, 7.089, 22.799], [10.276, 2.761, 15.541], [8.442, 7.332, 18.691], [2.126, 8.838, 20.841], [0.714, 10.588, 21.322], [8.63, 1.837, 22.426], [4.887, 7.496, 18.102], [10.215, 10.754, 15.162], [2.65, 6.309, 16.428], [0.965, 3.289, 19.1], [5.792, 1.255, 15.64], [7.082, 10.785, 15.017], [3.476, 10.421, 16.25], [5.534, 8.834, 17.687], [1.678, 2.169, 16.894], [1.075, 1.452, 15.362], [2.201, 10.514, 15.463], [4.925, 10.131, 18.198], [9.797, 1.958, 12.36], [6.152, 6.956, 14.065], [9.241, 5.026, 18.013], [7.59, 6.366, 13.738], [9.858, 9.091, 10.083], [6.233, 8.099, 15.089]]}, "run_times": ["melt and quench of 2 cells with the learned potential PET-MAD, 64 runs (162 atoms): 2,275 to 5,627 s each on 4 vCPUs (AMD EPYC, Intel Xeon).", "r²SCAN relaxation, 128 runs (162 atoms): 109 to 960 s each on 16 vCPUs (AMD EPYC, Intel Xeon).", "HSE06 single point, 4 runs (162 atoms): 334 to 816 s each on 16 vCPUs (AMD EPYC, Intel Xeon)."]}